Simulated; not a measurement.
{"formula": "SrYSi3", "space_group": "Cmcm", "property": "Bader charges", "method": {"name": "r²SCAN, with Bader's analysis of the density", "program": "our DFT code", "known_error": "In our tests on over 100 crystals, our DFT code's and VASP's mean charges of an element differed by 0.01 e in the median, and by about 0.3 e at most, in perchlorates, where our DFT code's match a calculation with all the electrons."}, "notes": ["Sites are numbered by element in the order of the structure's list, and are given only where an element's atoms differ by 0.05 e or more.", "A Bader charge is not an oxidation state: in a salt it's usually smaller, and in an alloy it also counts how the atoms share the space.", "Our own script averages the atoms' charges, and gives any maximum of the density on a bond between two like atoms of a non-metal or metalloid to those atoms.", "Electrons between the atoms, as in an electride, count as an atom's unless the density has a maximum there."], "structure": {"cell": {"a": 4.526, "b": 24.854, "c": 3.93}, "sites": [["Sr", "4c", 0, 0.0729, 0.25], ["Y", "4c", 0, 0.7964, 0.25], ["Si", "4c", 0, 0.3774, 0.25], ["Si", "4c", 0, 0.4746, 0.25], ["Si", "4c", 0, 0.6796, 0.25]], "relaxed_in": "r²SCAN", "starting_structure": "a calculated one from the Alexandria database"}, "values": {"mean_charges_e": {"Sr": 1.29, "Y": 1.53, "Si": -0.94}, "charges_of_unlike_sites_e": {"Si1": -0.89, "Si2": -0.7, "Si3": -1.23}, "mean_basin_volumes_Å3": {"Sr": 18.4, "Y": 17.5, "Si": 24.9}}, "ground_state": {"method": "r²SCAN", "program": "our DFT code", "energy_above_hull_meV_per_atom": 35, "magnetic_order": "none"}, "run_times": {"this_property": ["Our DFT code, r²SCAN single point with Bader charges (10 atoms, 384 k-points): 27 s on 4 vCPUs (AMD EPYC)."]}}